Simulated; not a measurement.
{"formula": "IO2F", "space_group": "P2_12_12_1", "property": "band gap under pressure", "method": {"name": "r²SCAN+rVV10, from cells of slightly less and more volume with the shape and atoms relaxed, at 0 K", "program": "dft", "known_error": "In our tests of r²SCAN on nine mostly stiff crystals without moments, the gap's dE/d ln V was on average 1.0 eV from the measured one and its dE/dP 7 meV per GPa, though a soft crystal's error per GPa can be many times that."}, "notes": ["Its molecules, chains or layers are only weakly bound to one another, so the modulus, and any slope per GPa, is rough.", "The slopes leave out spin–orbit coupling, which can change them.", "The remaining notes are on the crystal's structure and ground state.", "The gap of a halide in r²SCAN+rVV10 is typically 25 to 35% too narrow, by our tests.", "With spin–orbit coupling a gap in r²SCAN+rVV10 is usually too narrow, so it needn't be nearer the real one than the gap without."], "structure": {"cell": {"a": 5.341, "b": 5.613, "c": 7.572}, "sites": [["I", "4a", 0.2092, 0.1071, 0.1677], ["O", "4a", 0.0696, 0.4479, 0.2567], ["O", "4a", 0.1031, 0.1682, 0.9488], ["F", "4a", 0.1313, 0.1793, 0.5808]], "relaxed_in": "r²SCAN+rVV10", "starting_structure": "a measured one from the Crystallography Open Database"}, "values": {"gap_slope_with_pressure_meV_per_GPa": -40.5, "gap_slope_with_log_volume_eV": 1.12, "least_direct_gap_slope_with_log_volume_eV": 1.09, "hydrostatic_bulk_modulus_GPa": 27.7}, "ground_state": {"method": "r²SCAN+rVV10", "program": "dft", "energy_above_hull_meV_per_atom": 0, "band_gap_eV": 3.39, "band_gap_with_spin_orbit_eV": 3.1, "magnetic_order": "none"}, "notes_on_the_results": {"notes": ["With 2% less and more volume (steps of 0.02 in ln V), and the shape and atoms relaxed, the pressure changes by +0.59 and −0.52 GPa, which is a bulk modulus of 27.7 GPa. Each 1% of volume changes a by 0.52%, b by 0.14% and c by 0.34%.", "The r²SCAN+rVV10 gap changes by −23 meV when squeezed and by +22 meV when stretched, so dE/d ln V is 1.12 eV and dE/dP is −40.5 meV per GPa.", "The least direct gap changes by −22 meV when squeezed and by +21 meV when stretched, so its dE/d ln V is 1.09 eV and its dE/dP is −39.3 meV per GPa.", "The remaining notes are on the crystal's structure and ground state.", "An estimate puts this formula's other structure higher. It rests on a stored DFT result in the DFT code's r²SCAN, shifted by a fit to the scale of the DFT code's r²SCAN+rVV10. Only the shift depends on a structure that a learned potential relaxed."]}, "run_times": {"this_property": ["r²SCAN+rVV10 relaxation in a fixed cell, 6 runs (16 atoms, 180 k-points): from 15 s (1 step) to 42 s (6 steps) on 16 vCPUs (AMD EPYC), summing to 3.1 min.", "r²SCAN+rVV10 single point with band energies, 3 runs (16 atoms): from 11 s (36 k-points, bands at 62 k-points) to 23 s (36 k-points, bands at 56 k-points) on 16 vCPUs (AMD EPYC), summing to 50 s.", "Together these used 63 vCPU-minutes."]}}